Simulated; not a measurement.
{"material": "Hf0.5Zr0.5O2 with Y on 12.5% of the cation sites and compensating vacancies on 3.12% of the O sites, as a (001) film at -2% biaxial strain", "series": ["Hf0.5Zr0.5O2 with 2n Y on cation sites and n anion vacancies, in a cell of 32 formula units, as a (001) film at -2% strain: the number n changes", "Hf0.5Zr0.5O2 with 4 X on cation sites and 2 anion vacancies, in a cell of 32 formula units, as a (001) film at -2% strain: the element X changes", "Hf0.5Zr0.5O2 with 4 Y on cation sites and 2 anion vacancies, in a cell of 32 formula units, as a (001) film: the strain changes", "Fluorite oxides with 4 Y on cation sites and 2 anion vacancies, in a cell of 32 formula units, as a (001) film at -2% strain: the host changes"], "method": "Plane-wave PAW DFT in our DFT code, with static nuclei, in a neutral periodic cell of 32 formula units, Hf14Zr14Y4O62. Structures were searched with the learned potential PET-MAD, which also proposed the steps, and relaxed on r²SCAN+rVV10's forces at the k-point (¼, ¼, ¼). Values in r²SCAN, PBEsol and LDA are each relaxed again in that functional, on its own lattice, and HSE06's are single points on the r²SCAN+rVV10 structures. Energies, gaps and charges are taken on four k-points that include Γ, after a search for lower electronic states, which also tries spin in the main method, and in the others if the gap is narrow. A gap is between the last filled and the first empty level there, a defect's included. The smooth cutoff is centred at 570 eV, or 510 eV in HSE06. The film is a bulk cell with no surfaces, whose plane is held at this strain from the same composition's stress-free polar phase (positive is tensile). It can stretch and shear out of that plane. The polar phase's long axis is a, its polar and spacer layers alternate along b, and its polar axis is c. Space groups are those of the pure oxides. Each phase was tested for a plateau by relaxing its atoms further, towards 0.001 eV/Å, and then its cell if they moved, and any fall of over 0.5 meV per formula unit was kept. The cations are in one fixed quasi-random arrangement. Coordinations are Hoppe's effective ones, with their weighted bond lengths. PET-MAD tried each compensating vacancy or guest anion on each site in turn, separately in each stress-free phase. With several such vacancies that reaches only a few of their arrangements, so a phase's lowest one may lie several to tens of meV per formula unit under the one that is given. The search for the tetragonal phase leans against forms in which Hf and Zr lose their eighth bond, and of two searches for a sevenfold phase, one that keeps it whole is preferred to one that half collapses. Each rival phase is clamped to the same plane, in the lowest of the orientations that fit it best. The polar phase has the film's named orientation, and is listed again in its own lowest one, which is the fair match for its rivals. Lattices are in the first one's axes. The orientations that are tried follow the pure phase's shape and symmetry, so with dopants or vacancies an untried one can lie lower. The other methods keep the main one's orientations, which needn't be their lowest, as the functionals differ in how far they favour a denser one. A phase that wasn't found may last in an orientation that fits less well. Two cells' levels are lined up by the mean electrostatic potential at their O atoms. There is no vibrational, surface or interface energy.", "known_errors": ["The checks against measurements give mean differences, for r²SCAN+rVV10 unless another method is named. Our marks were set beforehand. A value's is in brackets, and changes between compositions or stresses have to be within 50% of their size, with 80% going the right way.", "The polar phase's lattice constants, against measured ones of HfO2 with Ce, Y or Zr and of ZrO2: 0.6% off on 16 values (mark 1%). This met our marks.", "The HSE06 gap, against a film of Hf0.5Zr0.5O2: 6% too high on 1 value (mark 10%). This met our marks.", "The tetragonal phase's energy over the monoclinic's at 0 K, against the heats of that change in hot HfO2 and ZrO2: 28% too high on 2 values (mark 30%); the change is 98% off. This missed our marks.", "Whether the dopants with which one lab found a high remanent polarisation (Y, La, Sr, Ba, Nd, Sm and Er) favour polar over monoclinic HfO2, at 6.25%, more than those with a low one (Al, Ga, In, Mg, Co and Ni): 42 of 42 pairs go the right way. This met our marks. The order within either group wasn't tested.", "Which way HfO2's phases move with more Y, Sr, Ba, Mg or Ce, against experiment: 5 of 6 go the right way. This met our marks. The wrong one is Mg's.", "Other dopants weren't checked, nor the effects of vacancies or strain.", "VASP's r²SCAN+rVV10 differs by 6% on 23 energies (of 36 meV per formula unit on average).", "In undoped crystals, on 33 energies (of 47 meV per formula unit on average), the differences from the RPA are 6% for r²SCAN+rVV10, 33% for r²SCAN, 13% for PBEsol, 35% for LDA and 50% for HSE06.", "A doped cell's stress-free phases are searched twice, the second time harder. So a lower form may remain.", "Another quasi-random arrangement of the dopants changed 84 energies between phases by 24% on average, and 28 meV per formula unit at most."], "doubts": ["Some of these results are doubtful; see the notes after them."], "energy_over_the_polar_phase_meV_per_formula_unit": {"monoclinic (P2₁/c)": {"r²SCAN+rVV10": 1.3, "r²SCAN": -13.1, "PBEsol": -11.2, "HSE06": -19.9, "methods_agree_on_the_sign": "too close to tell among these, but the polar phase isn't kept in LDA"}, "antipolar orthorhombic (Pbca)": {"r²SCAN+rVV10": -33.9, "r²SCAN": -30.6, "PBEsol": -30.2, "HSE06": -32.4, "methods_agree_on_the_sign": "yes among these, but the polar phase isn't kept in LDA"}, "tetragonal (P4₂/nmc)": {"r²SCAN+rVV10": -25.5, "r²SCAN": -17.5, "PBEsol": -25.4, "HSE06": -23.7, "methods_agree_on_the_sign": "yes among these, but the polar phase isn't kept in LDA"}, "best-oriented polar": {"r²SCAN+rVV10": -25.0, "r²SCAN": -23.9, "PBEsol": -23.4, "HSE06": -26.8, "methods_agree_on_the_sign": "yes among these, but the polar phase isn't kept in LDA"}}, "lowest_of_these": {"r²SCAN+rVV10": "antipolar", "r²SCAN": "antipolar", "PBEsol": "antipolar", "HSE06": "antipolar"}, "changes": {"from": "Hf0.5Zr0.5O2 with Y on 12.5% of the cation sites and compensating vacancies on 3.12% of the O sites, as a (001) film at 0% biaxial strain", "the monoclinic (P2₁/c) phase's energy over that of the polar phase in the film's named orientation, in meV per formula unit": {"r²SCAN+rVV10": 9.0, "r²SCAN": 7.9, "PBEsol": 10.8, "HSE06": 9.3, "methods_agree_on_the_sign": "yes among these, but the polar phase isn't kept in LDA"}, "the antipolar orthorhombic (Pbca) phase's energy over that of the polar phase in the film's named orientation, in meV per formula unit": {"r²SCAN+rVV10": -32.4, "r²SCAN": -30.9, "PBEsol": -30.4, "HSE06": -33.6, "methods_agree_on_the_sign": "yes among these, but the polar phase isn't kept in LDA"}, "the tetragonal (P4₂/nmc) phase's energy over that of the polar phase in the film's named orientation, in meV per formula unit": {"methods_agree_on_the_sign": "yes among these, but the polar phase isn't kept in LDA", "note": "In the other case the tetragonal cell has lost many of its eighth bonds."}, "the best-oriented polar phase's energy over that of the polar phase in the film's named orientation, in meV per formula unit": {"r²SCAN+rVV10": -25.0, "r²SCAN": -23.9, "PBEsol": -23.4, "HSE06": -26.8, "methods_agree_on_the_sign": "yes among these, but the polar phase isn't kept in LDA"}, "the polar phase's gap, in eV": {"r²SCAN+rVV10": 0.07, "r²SCAN": 0.07, "PBEsol": 0.05, "HSE06": 0.07, "methods_agree_on_the_sign": "yes among these, but the polar phase isn't kept in LDA"}, "the polar phase's last filled and first empty levels, in eV": {"HSE06": [0.05, 0.13]}}, "phases": {"polar orthorhombic (Pca2₁)": {"search": "PET-MAD relaxed 17 starts, of which 17 kept this phase, and r²SCAN+rVV10 refined 1.", "r²SCAN+rVV10": {"a_b_c_A": [5.15, 4.977, 5.197], "angles_deg": [89.4, 89.9, 90.0], "volume_per_cation_site_A3": 33.31, "by_element": {"Y": {"coordination": 6.8, "bond_A": 2.27, "bader_charge_e": 2.24}, "Hf": {"coordination": 6.5, "bond_A": 2.107, "bader_charge_e": 2.71}, "Zr": {"coordination": 6.6, "bond_A": 2.129, "bader_charge_e": 2.68}, "O": {"coordination": 3.4, "bond_A": 2.13, "bader_charge_e": -1.36}}, "mean_anion_shifts_from_fluorite_A": {"tetragonal_along_a": 0.29, "polar_along_c": 0.238, "antipolar_along_c": 0.232}, "mean_stress_in_the_plane_GPa": -9.2, "rms_shift_from_the_pure_phase_A": 0.21}, "r²SCAN": {"a_b_c_A": [5.167, 4.988, 5.208], "angles_deg": [89.4, 89.9, 90.0]}, "PBEsol": {"a_b_c_A": [5.141, 4.971, 5.19], "angles_deg": [89.4, 89.9, 90.0]}, "gap_eV": {"r²SCAN+rVV10": 4.26, "r²SCAN": 4.3, "PBEsol": 3.81, "HSE06": 5.4}, "lowest_sites_found": [{"what": "anion vacancy", "bonded_sites": ["Hf", "Y", "Zr"], "nearest_dopant_A": 2.0, "nearest_vacancy_A": 5.8}, {"what": "anion vacancy", "bonded_sites": ["Hf", "Hf", "Zr"], "nearest_dopant_A": 3.5, "nearest_vacancy_A": 5.8}]}, "monoclinic (P2₁/c)": {"search": "PET-MAD relaxed 20 starts, of which 20 kept this phase, and r²SCAN+rVV10 refined 4.", "r²SCAN+rVV10": {"a_b_c_A": [5.15, 4.977, 5.395], "angles_deg": [97.6, 90.3, 90.0], "volume_per_cation_site_A3": 34.27, "by_element": {"Y": {"coordination": 6.6, "bond_A": 2.259, "bader_charge_e": 2.23}, "Hf": {"coordination": 6.4, "bond_A": 2.1, "bader_charge_e": 2.7}, "Zr": {"coordination": 6.5, "bond_A": 2.117, "bader_charge_e": 2.67}, "O": {"coordination": 3.3, "bond_A": 2.12, "bader_charge_e": -1.36}}, "mean_stress_in_the_plane_GPa": -9.6}, "r²SCAN": {"a_b_c_A": [5.167, 4.988, 5.417], "angles_deg": [97.7, 90.3, 90.0]}, "PBEsol": {"a_b_c_A": [5.141, 4.971, 5.397], "angles_deg": [97.9, 90.3, 90.0]}, "LDA": {"a_b_c_A": [5.091, 4.935, 5.352], "angles_deg": [98.0, 90.3, 90.0]}, "gap_eV": {"r²SCAN+rVV10": 4.13, "r²SCAN": 4.16, "PBEsol": 3.65, "LDA": 3.62, "HSE06": 5.23}, "last_filled_and_first_empty_levels'_shifts_from_the_polar_phase_eV": {"HSE06": [-0.11, -0.28]}, "lowest_sites_found": [{"what": "anion vacancy", "bonded_sites": ["Hf", "Y", "Zr"], "nearest_dopant_A": 2.0, "nearest_vacancy_A": 5.4}, {"what": "anion vacancy", "bonded_sites": ["Hf", "Hf", "Zr"], "nearest_dopant_A": 3.5, "nearest_vacancy_A": 5.4}]}, "antipolar orthorhombic (Pbca)": {"search": "PET-MAD relaxed 18 starts, of which 18 kept this phase, and r²SCAN+rVV10 refined 1.", "r²SCAN+rVV10": {"a_b_c_A": [5.15, 4.977, 5.287], "angles_deg": [90.7, 90.5, 90.0], "volume_per_cation_site_A3": 33.88, "by_element": {"Y": {"coordination": 6.7, "bond_A": 2.279, "bader_charge_e": 2.25}, "Hf": {"coordination": 6.6, "bond_A": 2.121, "bader_charge_e": 2.72}, "Zr": {"coordination": 6.6, "bond_A": 2.138, "bader_charge_e": 2.68}, "O": {"coordination": 3.4, "bond_A": 2.14, "bader_charge_e": -1.36}}, "mean_stress_in_the_plane_GPa": -2.0}, "r²SCAN": {"a_b_c_A": [5.167, 4.988, 5.297], "angles_deg": [90.7, 90.5, 90.0]}, "PBEsol": {"a_b_c_A": [5.141, 4.971, 5.278], "angles_deg": [90.7, 90.4, 90.0]}, "LDA": {"a_b_c_A": [5.091, 4.935, 5.237], "angles_deg": [90.7, 90.4, 90.0]}, "gap_eV": {"r²SCAN+rVV10": 4.24, "r²SCAN": 4.29, "PBEsol": 3.79, "LDA": 3.75, "HSE06": 5.36}, "last_filled_and_first_empty_levels'_shifts_from_the_polar_phase_eV": {"HSE06": [-0.15, -0.19]}, "lowest_sites_found": [{"what": "anion vacancy", "bonded_sites": ["Hf", "Y", "Zr"], "nearest_dopant_A": 2.0, "nearest_vacancy_A": 5.2}, {"what": "anion vacancy", "bonded_sites": ["Hf", "Hf", "Zr"], "nearest_dopant_A": 3.5, "nearest_vacancy_A": 5.2}]}, "tetragonal (P4₂/nmc)": {"search": "PET-MAD relaxed 19 starts, of which 19 kept this phase, and r²SCAN+rVV10 refined 4.", "r²SCAN+rVV10": {"a_b_c_A": [5.15, 4.977, 5.179], "angles_deg": [89.7, 90.4, 90.0], "volume_per_cation_site_A3": 33.19, "by_element": {"Y": {"coordination": 7.8, "bond_A": 2.313, "bader_charge_e": 2.26}, "Hf": {"coordination": 6.6, "bond_A": 2.128, "bader_charge_e": 2.73}, "Zr": {"coordination": 6.8, "bond_A": 2.149, "bader_charge_e": 2.69}, "O": {"coordination": 3.5, "bond_A": 2.156, "bader_charge_e": -1.37}}, "mean_stress_in_the_plane_GPa": -4.8, "rms_shift_from_the_pure_phase_A": 0.21, "share_of_Hf_and_Zr_with_eight_bonds_of_those_that_vacancies_allow": 0.81}, "r²SCAN": {"a_b_c_A": [5.167, 4.988, 5.207], "angles_deg": [89.5, 90.6, 90.0]}, "PBEsol": {"a_b_c_A": [5.141, 4.971, 5.166], "angles_deg": [89.7, 90.4, 90.0]}, "LDA": {"a_b_c_A": [5.091, 4.935, 5.11], "angles_deg": [89.8, 90.3, 90.0]}, "gap_eV": {"r²SCAN+rVV10": 4.38, "r²SCAN": 4.34, "PBEsol": 3.88, "LDA": 3.9, "HSE06": 5.52}, "last_filled_and_first_empty_levels'_shifts_from_the_polar_phase_eV": {"HSE06": [0.04, 0.16]}, "lowest_sites_found": [{"what": "anion vacancy", "bonded_sites": ["Hf", "Hf", "Zr", "Zr"], "nearest_dopant_A": 4.2, "nearest_vacancy_A": 5.7}, {"what": "anion vacancy", "bonded_sites": ["Hf", "Hf", "Zr", "Zr"], "nearest_dopant_A": 4.0, "nearest_vacancy_A": 5.7}]}, "best-oriented polar": {"search": "PET-MAD relaxed 18 starts, of which 18 kept this phase, and r²SCAN+rVV10 refined 1.", "r²SCAN+rVV10": {"a_b_c_A": [5.15, 4.977, 5.296], "angles_deg": [90.0, 90.2, 90.0], "volume_per_cation_site_A3": 33.94, "by_element": {"Y": {"coordination": 6.8, "bond_A": 2.283, "bader_charge_e": 2.25}, "Hf": {"coordination": 6.5, "bond_A": 2.116, "bader_charge_e": 2.72}, "Zr": {"coordination": 6.5, "bond_A": 2.136, "bader_charge_e": 2.68}, "O": {"coordination": 3.4, "bond_A": 2.138, "bader_charge_e": -1.36}}, "mean_stress_in_the_plane_GPa": -2.8}, "r²SCAN": {"a_b_c_A": [5.167, 4.988, 5.311], "angles_deg": [90.0, 90.3, 90.0]}, "PBEsol": {"a_b_c_A": [5.141, 4.971, 5.287], "angles_deg": [90.0, 90.2, 90.0]}, "LDA": {"a_b_c_A": [5.091, 4.935, 5.238]}, "gap_eV": {"r²SCAN+rVV10": 4.21, "r²SCAN": 4.24, "PBEsol": 3.76, "LDA": 3.77, "HSE06": 5.33}, "last_filled_and_first_empty_levels'_shifts_from_the_polar_phase_eV": {"HSE06": [-0.09, -0.16]}}, "non-polar orthorhombic (Pbcn)": {"not_found": "It wasn't found without stress, so it wasn't tried as a film."}}, "r²SCAN+rVV10_structure_of_the_polar_phase": {"cell_A": [[10.3, 0.0, 0.0], [0.0, 9.955, 0.0], [0.019, 0.112, 10.394]], "fractional_positions": {"Y": "0.0163 0.0041 0.9990; 0.2382 0.5181 0.2716; 0.4984 0.5114 0.5030; 0.4853 0.7454 0.7528", "Hf": "0.0172 0.0117 0.4912; 0.9816 0.2403 0.7481; 0.0065 0.5061 0.5063; 0.9823 0.7406 0.2481; 0.2657 0.2449 0.4969; 0.2394 0.7484 0.5149; 0.5053 0.2349 0.2597; 0.4895 0.2464 0.7563; 0.5178 0.5078 0.9934; 0.4897 0.7368 0.2327; 0.7407 0.0104 0.7533; 0.7686 0.2411 0.0001; 0.7691 0.2428 0.4966; 0.7692 0.7354 0.9940", "Zr": "0.9847 0.2431 0.2438; 0.0191 0.5065 0.0025; 0.9807 0.7405 0.7499; 0.2370 0.0127 0.2478; 0.2375 0.0107 0.7364; 0.2615 0.2312 0.9824; 0.2332 0.5084 0.7501; 0.2647 0.7383 0.0001; 0.5198 0.0086 0.0029; 0.5169 0.0152 0.5227; 0.7405 0.0028 0.2515; 0.7294 0.5073 0.2484; 0.7340 0.5103 0.7477; 0.7602 0.7381 0.4956", "O": "0.1401 0.1488 0.1209; 0.1219 0.1549 0.3716; 0.1311 0.1460 0.6165; 0.1264 0.1463 0.8589; 0.0852 0.4017 0.1754; 0.1761 0.4181 0.4569; 0.0632 0.4098 0.6880; 0.1872 0.4072 0.9323; 0.1278 0.6548 0.1273; 0.1031 0.6491 0.3853; 0.1208 0.6408 0.6313; 0.1168 0.6403 0.8772; 0.0709 0.9103 0.1886; 0.1826 0.9148 0.4177; 0.0848 0.8949 0.6523; 0.1893 0.8950 0.8967; 0.3859 0.1409 0.1299; 0.3772 0.0968 0.3824; 0.3845 0.1292 0.6282; 0.3718 0.0962 0.8726; 0.3918 0.3599 0.3683; 0.3261 0.3534 0.6633; 0.4292 0.3393 0.9265; 0.3860 0.5993 0.1264; 0.3662 0.6736 0.3821; 0.3595 0.6193 0.6293; 0.3662 0.6009 0.8811; 0.3240 0.8512 0.1734; 0.3492 0.8810 0.6173; 0.4369 0.8380 0.9472; 0.6414 0.1417 0.1296; 0.6238 0.1380 0.3829; 0.6349 0.1538 0.6262; 0.6201 0.1477 0.8786; 0.5603 0.4020 0.1654; 0.6654 0.3915 0.4114; 0.5681 0.4131 0.6889; 0.6834 0.4061 0.9273; 0.6318 0.6424 0.1189; 0.6141 0.6445 0.3631; 0.6323 0.6460 0.6201; 0.6262 0.6423 0.8768; 0.5669 0.9144 0.1834; 0.6492 0.8941 0.4289; 0.5734 0.9294 0.6918; 0.6854 0.9111 0.9322; 0.8817 0.1078 0.1300; 0.8685 0.1061 0.3765; 0.8861 0.1020 0.6234; 0.8658 0.1123 0.8719; 0.8209 0.3459 0.1722; 0.9291 0.3437 0.4215; 0.8193 0.3430 0.6677; 0.9378 0.3365 0.9288; 0.8823 0.6042 0.1246; 0.8610 0.6022 0.3753; 0.8778 0.6076 0.6251; 0.8706 0.5970 0.8742; 0.8172 0.8389 0.1703; 0.9191 0.8504 0.4181; 0.8190 0.8447 0.6732; 0.9267 0.8336 0.9156"}}, "notes_on_the_results": {"doubts": ["In LDA, the polar phase relaxed to a structure nearer to the tetragonal phase. It ended 0.20 Å rms from the pure tetragonal phase, with 0 atoms over 0.7 Å from its sites, and 16% of the way to the polar phase."]}, "run_times": ["one phase's search with PET-MAD, and its r²SCAN+rVV10 relaxations in our DFT code, 5 runs (94 atoms): 1,120 to 3,285 s each on 4 vCPUs (AMD EPYC).", "one phase's search with PET-MAD, and its r²SCAN+rVV10 relaxations in our DFT code, 5 runs (94 atoms): 1,844 to 5,693 s each on 8 vCPUs (AMD EPYC).", "tighter r²SCAN+rVV10 relaxations of the phases in our DFT code, 6 runs (94 atoms): 58 to 109 s each on 8 vCPUs (AMD EPYC, AMD EPYC 9755).", "one phase's r²SCAN+rVV10 relaxations in our DFT code as a clamped film, with starts and steps from PET-MAD, 5 runs (94 atoms): 167 to 464 s each on 8 vCPUs (AMD EPYC, AMD EPYC 9755, Intel Xeon).", "r²SCAN+rVV10 single points in our DFT code, with a search for lower electronic states and Bader charges (94 atoms): 2,647 s on 8 vCPUs (AMD EPYC 9755).", "the phases, bands and saddle relaxed again in r²SCAN, in our DFT code, with steps from PET-MAD (94 atoms): 1,989 s on 8 vCPUs (AMD EPYC 9755).", "tighter r²SCAN relaxations of the phases in our DFT code (94 atoms): 305 s on 8 vCPUs (AMD EPYC 9755).", "r²SCAN single points in our DFT code, with a search for lower electronic states (94 atoms): 570 s on 8 vCPUs (AMD EPYC 9755).", "the phases, bands and saddle relaxed again in PBEsol, in our DFT code, with steps from PET-MAD (94 atoms): 942 s on 8 vCPUs (AMD EPYC 9755).", "tighter PBEsol relaxations of the phases in our DFT code (94 atoms): 225 s on 8 vCPUs (AMD EPYC 9755).", "PBEsol single points in our DFT code, with a search for lower electronic states (94 atoms): 157 s on 8 vCPUs (AMD EPYC 9755).", "the phases, bands and saddle relaxed again in LDA, in our DFT code, with steps from PET-MAD (94 atoms): 486 s on 8 vCPUs (AMD EPYC 9755).", "tighter LDA relaxations of the phases in our DFT code (94 atoms): 151 s on 8 vCPUs (AMD EPYC 9755).", "LDA single points in our DFT code, with a search for lower electronic states (94 atoms): 86 s on 8 vCPUs (AMD EPYC 9755).", "HSE06 single points in our DFT code, with a search for lower electronic states (94 atoms): 64 s on one H100."]}